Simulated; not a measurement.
{"formula": "PtAu3", "space_group": "R-3m", "property": "plasma frequency and Fermi velocity", "method": {"name": "r²SCAN", "program": "The DFT code and BoltzTraP2 26.3.1", "known_error": "In our tests on 28 metals, its plasma frequencies missed the measured ones by 13% in the median and were mostly too high, most of all in the magnets Fe and FeSn, at 1.7 and 2.6 times the measured."}, "notes": ["BoltzTraP2 interpolated the bands from 338 irreducible k-points. The sums over the Fermi surface are at 300 K, without spin–orbit coupling. The plasma frequency is Drude's, unscreened. All electrons are taken to have one mean free path λ, which isn't calculated. Correlations that make electrons heavier are left out."], "values": {"plasma_frequency_eV": 7.22, "rms_fermi_velocity_1e5_m_per_s": 9.54, "resistivity_times_mean_free_path_1e-16_ohm_m2": 9.28, "lowest_plasma_frequency_eV": 6.72, "highest_plasma_frequency_eV": 7.45, "resistivity_times_mean_free_path_along_best_axis_1e-16_ohm_m2": 8.31, "resistivity_times_mean_free_path_along_worst_axis_1e-16_ohm_m2": 12.1}, "structure": {"cell": {"a": 2.862, "c": 28.552}, "sites": [["Pt", "3a", 0, 0, 0], ["Au", "3b", 0, 0, 0.5], ["Au", "6c", 0, 0, 0.2515]], "relaxed_in": "r²SCAN", "starting_structure": "a calculated one from the Alexandria database"}, "ground_state": {"method": "r²SCAN", "program": "dft", "energy_above_hull_meV_per_atom": 10, "magnetic_order": "none"}, "notes_on_the_results": {"notes": ["The plasma frequency is 7.45 eV in the ab plane and 6.72 along c, with a root mean square of 7.22. On their own k-mesh, these sums have 0.37 states per eV and atom at the Fermi level.", "The resistivity times λ is 8.31 × 10⁻¹⁶ Ω m² in the ab plane and 12.1 along c, with a harmonic mean of 9.28."]}, "run_times": {"this_property": ["r²SCAN single point with band energies, 3 runs (4 atoms, 784 k-points): from 9 s (bands at 111 k-points) to 15 s (bands at 320 k-points) on 4 vCPUs (AMD EPYC), summing to 37 s.", "BoltzTraP2, band interpolation and Boltzmann transport, 2 runs (4 atoms, 5 bands): 10 s (338 irreducible k-points) and 11 s (111 irreducible k-points) on 4 vCPUs (AMD EPYC).", "Together these used 3.9 vCPU-minutes."]}}